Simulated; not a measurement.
{"formula": "NaMn(CO3)(PO4)", "space_group": "P2_1", "property": "relaxed structure and formation energy", "method": {"name": "r²SCAN+U (U = 1.7 eV on Mn)", "program": "dft", "known_error": "On oxides and halides with a U in our tests, it missed measured formation enthalpies by 0.03 eV per atom and volumes by 1% on average. Its competing phases and elements may have used any of our builds. Put on one zero, their energies agreed within 0.13 meV per atom in nine of ten, but about one magnetic run in fifty ended in another state."}, "notes": ["The hull is built from a list of measured and predicted phases of these elements, in the same method. Most of those were relaxed by a learned potential and then loosely by DFT, which in a few left the potential's cell as it was.", "The energies of the metals with a U, and of O₂, F₂ and Cl₂, each have a shift that is fitted to measured formation enthalpies.", "A label such as O1 counts that element's sites, in the structure's order.", "The formation energy is relative to bcc Na, Mn's fitted energy, graphite, black P (measured enthalpies usually start from red P or else from white P, which lies higher) and O₂'s fitted energy.", "Its gap is called direct or indirect in the zone of the magnetic cell, which is twice as large as the crystal's primitive cell and folds its bands.", "In our tests on oxides, the gap in r²SCAN with a U missed measured ones by 0.5 eV on average, and was about as often too wide as too narrow.", "r²SCAN+U can choose the wrong magnetic order, or give one to a crystal that really has none."], "caution": "Some of these results are doubtful; see the notes after them.", "values": {"formation_energy_eV_per_atom": -2.025, "energy_above_hull_meV_per_atom": 13, "band_gap_eV": 2.3, "gap_is_direct": true, "least_direct_gap_eV": 2.3, "density_g_per_cm3": 2.75, "volume_Å3_per_atom": 12.8, "magnetic_order": "antiferromagnetic", "kind_of_order_is_decided_in_this_method": true, "net_moment_μB_per_formula_unit": 0.0, "dimensions_of_bonding": 3, "is_polar": true, "nearest_neighbours_Å": {"C–O": 1.21, "P–O": 1.52, "Mn–O": 1.86, "Na–O": 2.26}, "neighbours": {"Na": "6 O at 2.26 to 2.77 Å [1 more O at 3.10 Å]", "Mn": "6 O at 1.86 to 1.92 Å [MnO₆ octahedron, angles 68 to 103°]", "C": "3 O (1 at 1.21 and 2 at 1.32 Å)", "P": "4 O at 1.52 to 1.55 Å", "O1 and O7": "1 C at 1.32 Å, 1 Mn at 1.91 to 1.92 Å (C–O–Mn 91 to 92°) and 1 Na at 2.38 to 2.48 Å", "O2 and O3": "1 P at 1.52 to 1.54 Å, 1 Mn at 1.90 to 1.92 Å (P–O–Mn 139 to 143°) and 1 Na at 2.40 to 2.63 Å", "O4": "1 P at 1.53 Å and 1 Mn at 1.86 Å (P–O–Mn 138°)", "O5": "1 C at 1.21 Å and 1 Na at 2.26 Å", "O6": "1 P at 1.55 Å, 1 Mn at 1.92 Å (P–O–Mn 133°) and 1 Na at 2.77 Å"}, "shortest_distances_of_other_pairs_Å": {"Na–Mn": 3.13}, "lowest_mixture_of_other_formulas": [{"formula": "NaMnP2O7", "space_group": "P2_1", "share_of_atoms": 0.5, "formation_energy_eV_per_atom": -2.429, "structure_is_from": "OQMD"}, {"formula": "NaMn(CO3)2", "space_group": "P-1", "share_of_atoms": 0.455, "formation_energy_eV_per_atom": -1.812, "structure_is_from": "Alexandria"}, {"formula": "O2", "share_of_atoms": 0.045}], "energy_above_that_mixture_meV_per_atom": 13}, "structure": {"cell": {"a": 5.067, "b": 6.144, "c": 9.048, "beta": 88.14}, "sites": [["Na", "2a", 0.1951, 0, 0.2806], ["Mn", "2a", 0.2332, 0.1901, 0.8442], ["C", "2a", 0.3478, 0.1905, 0.5899], ["P", "2a", 0.2893, 0.6953, 0.9346], ["O", "2a", 0.105, 0.1966, 0.6472], ["O", "2a", 0.1224, 0.7018, 0.0778], ["O", "2a", 0.2238, 0.4994, 0.8363], ["O", "2a", 0.2299, 0.8881, 0.8336], ["O", "2a", 0.4079, 0.1784, 0.4592], ["O", "2a", 0.4154, 0.1873, 0.0275], ["O", "2a", 0.5153, 0.1969, 0.6991]], "relaxed_in": "r²SCAN+U (U = 1.7 eV on Mn)", "before_relaxation": {"source": "a calculated one from the Materials Project", "space_group": "P2_1", "cell": {"a": 5.253, "b": 6.258, "c": 9.045, "beta": 92.49}, "sites": [["Na", "2a", 0.2391, 0, 0.2642], ["Mn", "2a", 0.2156, 0.2145, 0.8431], ["C", "2a", 0.2743, 0.2312, 0.5788], ["P", "2a", 0.2786, 0.7206, 0.9332], ["O", "2a", 0.0512, 0.226, 0.6399], ["O", "2a", 0.1287, 0.7282, 0.0755], ["O", "2a", 0.2048, 0.5266, 0.8332], ["O", "2a", 0.2154, 0.9117, 0.8294], ["O", "2a", 0.3087, 0.2366, 0.445], ["O", "2a", 0.4308, 0.2115, 0.0252], ["O", "2a", 0.4601, 0.2285, 0.6831]]}}, "notes_on_the_results": {"notes": ["DFT reaches this structure both by itself and after a learned potential has taken the relaxation's first steps. No distortion of lower symmetry was looked for, except any that an order of spins or orbitals brings, so the crystal may be unstable against one.", "The crystal's relaxation moved far from the starting structure.", "Through its 6 O, Na shares a face with 1 Mn, and corners with 2 Mn, 3 C and 3 P. Through its 6 O, Mn shares a face with 1 Na, an edge with 1 C, and corners with 2 Na and 4 P. Through its 3 O, C shares an edge with 1 Mn, and corners with 3 Na. Through its 4 O, P shares corners with 3 Na and 4 Mn.", "Another structure of this formula, one from the Materials Project in space group P-1, lies 6 meV per atom below the crystal. That structure has a formation energy of −2.032 eV per atom and 12.9 Å³ per atom, and is listed with 22 atoms in its primitive cell. On its own mesh of k-points, that structure's gap is 2.3 eV in r²SCAN+U (a full calculation may find another magnetic order, and a gap that differs by about 1 eV).", "In rougher runs, whose k-points may differ, another magnetic order lies only 0.9 meV per Mn above the one that is given, and has a gap in r²SCAN+U that is about 0.3 eV narrower.", "Occupations of the d shells' natural orbitals, out of 1 for each spin, with U = 1.7 eV on Mn: Mn, majority 0.99 × 3, 0.56, 0.45 and minority 0.31, 0.29, 0.13, 0.11, 0.08."]}, "run_times": {"relaxation_and_ground_state": ["The learned potential PET-OMat, first guess at the structure, which DFT may not use (22 atoms): 12 s on 4 vCPUs (Intel Xeon).", "r²SCAN+U single point, 7 runs (22 atoms): from 25 s (36 k-points, spin-polarised, light settings) to 37 s (40 k-points, spin-polarised, light settings) on 4 vCPUs (Intel Xeon), summing to 3.7 min.", "r²SCAN+U single point, 12 runs (spin-polarised): from 8 s (44 atoms, 18 k-points, light settings) to 2.0 min (44 atoms, 64 k-points) on 16 vCPUs, summing to 5.5 min.", "r²SCAN+U relaxation, 2 runs (22 atoms, spin-polarised): 34 s (24 k-points, 8 steps) and 44 s (36 k-points, 9 steps) on 16 vCPUs (Intel Xeon).", "r²SCAN+U single point with band energies, 2 runs (44 atoms, 64 k-points, spin-polarised): 2.0 min (bands at 60 k-points) and 2.8 min (bands at 81 k-points) on 16 vCPUs (Intel Xeon).", "Together these used 3.3 vCPU-hours."]}}